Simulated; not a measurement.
{"formula": "In2Ga2Sn", "space_group": "C2/m", "property": "plasma frequency and Fermi velocity", "method": {"name": "r²SCAN", "program": "The DFT code and BoltzTraP2 26.3.1", "known_error": "In our tests on 28 metals, its plasma frequencies missed the measured ones by 13% in the median and were mostly too high, most of all in the magnets Fe and FeSn, at 1.7 and 2.6 times the measured."}, "notes": ["BoltzTraP2 interpolated the bands from 5201 irreducible k-points. The sums over the Fermi surface are at 300 K, without spin–orbit coupling. The plasma frequency is Drude's, unscreened. All electrons are taken to have one mean free path λ, which isn't calculated. Correlations that make electrons heavier are left out.", "The remaining notes are on the crystal's structure and ground state.", "r²SCAN puts grey tin, the reference for Sn, about 0.1 eV per atom too far below white tin, the metal (against the real difference in Mehl et al., arXiv:2010.07168). So a metal's formation energy can be about 0.1 eV too high for each Sn atom, as our fit to measured intermetallics also finds, with a wide scatter. That changes its energy above the hull only where elemental Sn is a competing phase."], "caution": "The crystal's structure or ground state is in some doubt; see the notes after the results.", "values": {"plasma_frequency_eV": 5.13, "rms_fermi_velocity_1e5_m_per_s": 8.23, "resistivity_times_mean_free_path_1e-16_ohm_m2": 16.4, "lowest_plasma_frequency_eV": 4.41, "highest_plasma_frequency_eV": 5.84, "resistivity_times_mean_free_path_along_best_axis_1e-16_ohm_m2": 13.4, "resistivity_times_mean_free_path_along_worst_axis_1e-16_ohm_m2": 20.1}, "structure": {"cell": {"a": 12.08, "b": 4.721, "c": 9.739, "beta": 119.54}, "sites": [["In", "4i", 0.0988, 0, 0.4013], ["In", "4i", 0.3634, 0, 0.8073], ["Ga", "4i", 0.0653, 0, 0.9258], ["Ga", "4i", 0.3231, 0, 0.0853], ["Sn", "4i", 0.3561, 0, 0.3878]], "relaxed_in": "r²SCAN", "starting_structure": "a calculated one from the Alexandria database"}, "ground_state": {"method": "r²SCAN", "program": "dft", "energy_above_hull_meV_per_atom": 74, "magnetic_order": "none"}, "notes_on_the_results": {"notes": ["The plasma frequency is 5.84 eV along b, 5.03 normal to the bc plane and 4.41 along c, with a root mean square of 5.13. On their own k-mesh, these sums have 0.36 states per eV and atom at the Fermi level.", "The resistivity times λ is 13.4 × 10⁻¹⁶ Ω m² along b, 17.0 normal to the bc plane and 20.1 along c, with a harmonic mean of 16.4.", "The remaining notes are on the crystal's structure and ground state.", "The crystal's relaxation moved far from the starting structure."]}, "run_times": {"this_property": ["r²SCAN single point with band energies, 11 runs (10 atoms, 200 k-points): from 12 s (bands at 94 k-points) to 54 s (bands at 1,734 k-points) on 16 vCPUs (AMD EPYC), summing to 6.2 min.", "BoltzTraP2, band interpolation and Boltzmann transport, 4 runs (10 atoms, 6 bands): from 7 s (94 irreducible k-points) to 27 s (1,721 irreducible k-points) on 4 vCPUs (AMD EPYC), summing to 60 s.", "BoltzTraP2, band interpolation and Boltzmann transport (10 atoms, 6 bands, 5,201 irreducible k-points): 60 s on 32 vCPUs (AMD EPYC).", "Together these used 2.2 vCPU-hours."]}}